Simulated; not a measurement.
{"formula": "Mg3SnTe4", "space_group": "I-42m", "property": "relaxed structure and formation energy", "method": {"name": "r²SCAN+rVV10", "program": "dft"}, "notes": ["A learned potential took the relaxation's first steps, and DFT finished it. No distortion of lower symmetry was looked for, except any that an order of spins or orbitals brings, so the crystal may be unstable against one.", "The values with spin–orbit coupling rest on a further run, with no atom moved. All the others leave it out.", "The hull is built from a list of measured and predicted phases of these elements, in the same method. Most of those were relaxed by a learned potential and then loosely by DFT, which in a few left the potential's cell as it was.", "A label such as Mg1 counts that element's sites, in the structure's order.", "The formation energy is relative to hcp Mg, grey Sn and trigonal Te.", "Our list of phases has no other structure of this formula, so none was compared.", "Without spin–orbit coupling, a narrow gap in r²SCAN+rVV10 of a compound of Sb, Te, Hg or Tl can be too wide as well as too narrow."], "caution": "Some of these results are doubtful; see the notes after them.", "values": {"formation_energy_eV_per_atom": -0.722, "energy_above_hull_meV_per_atom": 121, "cohesive_energy_eV_per_atom": 3.09, "band_gap_eV": 1.1, "gap_is_direct": false, "least_direct_gap_eV": 1.78, "density_g_per_cm3": 4.04, "volume_Å3_per_atom": 36.1, "magnetic_order": "none", "formation_energy_with_spin_orbit_eV_per_atom": -0.712, "band_gap_with_spin_orbit_eV": 1.08, "least_direct_gap_with_spin_orbit_eV": 1.7, "dimensions_of_bonding": 3, "is_polar": false, "nearest_neighbours_Å": {"Mg–Te": 2.78, "Sn–Te": 3.08}, "neighbours": {"Mg1": "4 Te at 2.78 Å [MgTe₄ tetrahedron, angles 102 to 114°]", "Mg2": "4 Te at 2.80 Å [MgTe₄ tetrahedron, angles 107 to 114°]", "Sn": "4 Te at 3.08 Å [SnTe₄ tetrahedron]", "Te": "3 Mg (1 at 2.78 and 2 at 2.80 Å) and 1 Sn at 3.08 Å"}, "lowest_mixture_of_other_formulas": [{"formula": "MgTe", "space_group": "P6_3mc", "share_of_atoms": 0.75, "formation_energy_eV_per_atom": -1.029, "structure_is_from": "the Materials Project"}, {"formula": "SnTe", "space_group": "Fm-3m", "share_of_atoms": 0.25, "formation_energy_eV_per_atom": -0.283, "structure_is_from": "the Materials Project"}], "energy_above_that_mixture_meV_per_atom": 121}, "structure": {"cell": {"a": 6.629, "c": 13.143}, "sites": [["Mg", "2a", 0, 0, 0], ["Mg", "4d", 0, 0.5, 0.25], ["Sn", "2b", 0, 0, 0.5], ["Te", "8i", 0.2301, 0.2301, 0.1338]], "relaxed_in": "r²SCAN+rVV10", "before_relaxation": {"source": "a calculated one from the Alexandria database", "space_group": "I-42m", "cell": {"a": 6.7, "c": 13.307}, "sites": [["Mg", "2a", 0, 0, 0], ["Mg", "4d", 0, 0.5, 0.25], ["Sn", "2b", 0, 0, 0.5], ["Te", "8i", 0.2305, 0.2305, 0.1336]]}}, "notes_on_the_results": {"notes": ["In a separate calculation of its elastic constants at 0 K, a strain lowered the structure's energy, so it came out mechanically unstable. These values are for it undistorted.", "Through its 4 Te, each Mg shares corners with 8 Mg (Mg–Te–Mg 113°) and 4 Sn. Through its 4 Te, Sn shares corners with 12 Mg.", "No moments survive from a start with parallel spins.", "The band gap is indirect, from the zone-boundary point k = (0.5, 0, 0.5) to Γ. The least direct gap lies at a point near k = (0.56, 0, 0). Here k is in the reciprocal axes of the conventional cell."], "on_the_method": {"known_error": "On compounds with a large volume per atom in our tests, it missed measured formation enthalpies by 0.06 eV per atom and volumes by 1.7% on average. Its competing phases and elements may have used any of our builds. Put on one zero, their energies agreed within 0.13 meV per atom in nine of ten, but about one magnetic run in fifty ended in another state."}}, "run_times": {"relaxation_and_ground_state": ["The learned potential PET-MAD, first guess at the structure, which DFT may not use (8 atoms): 12 s on 4 vCPUs (Intel Xeon).", "r²SCAN+rVV10 single point, 2 runs (8 atoms): 8 s (3×3×3 k-mesh) and 11 s (32 k-points, spin-polarised) on 4 vCPUs (AMD EPYC).", "r²SCAN+rVV10 relaxation (8 atoms, 32 k-points, 5 steps): 15 s on 4 vCPUs (AMD EPYC).", "r²SCAN+rVV10 relaxation (8 atoms, 147 k-points, 4 steps): 9 s on 16 vCPUs (AMD EPYC).", "r²SCAN+rVV10 single point with band energies, 2 runs (8 atoms, 32 k-points): 15 s (bands at 40 k-points) and 19 s (bands at 32 k-points) on 4 vCPUs (AMD EPYC).", "r²SCAN+rVV10+SOC single point with band energies (8 atoms, 3×3×3 k-mesh, bands at 10 k-points): 7 s on 16 vCPUs (AMD EPYC).", "Together these used 9.6 vCPU-minutes."]}}